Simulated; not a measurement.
{"formula": "K3IrCl7", "space_group": "Cm", "property": "relaxed structure and formation energy", "method": {"name": "r²SCAN+rVV10", "program": "Our DFT code, and our DFT code for spin–orbit coupling, in r²SCAN's locally collinear form"}, "notes": ["The values with spin–orbit coupling rest on a further run, with no atom moved and the spins started along c. All the others leave it out. In our tests on six compounds, our DFT code and VASP differed by 0.01 eV per atom on average in the coupling's effect on the formation energy.", "The hull is built from a list of measured and predicted phases of these elements, in the same method. Most of those were relaxed by a learned potential and then loosely by DFT, which in a few left the potential's cell as it was.", "In our tests the cohesive energies of 22 transition metals missed by 0.4 eV per atom on average, and a compound carries its elements' errors in proportion.", "A label such as K1 counts that element's sites, in the structure's order.", "The formation energy is relative to bcc K, fcc Ir and Cl₂ molecules.", "Our list of phases has no other structure of this formula, so none was compared.", "Its gap is called direct or indirect in the zone of the magnetic cell, which is twice as large as the crystal's primitive cell and folds its bands.", "Its two gaps alone don't show whether spin–orbit coupling has inverted the bands.", "Without a U, the gap in r²SCAN+rVV10 of a compound with moments on an open d shell can be several times too narrow.", "The magnetic orders were compared without spin–orbit coupling, which is strong on Ir, and can change which is lowest.", "r²SCAN+rVV10 can choose the wrong magnetic order, or give one to a crystal that really has none."], "caution": "Some of these results are doubtful; see the notes after them.", "values": {"formation_energy_eV_per_atom": -1.544, "energy_above_hull_meV_per_atom": 85, "cohesive_energy_eV_per_atom": 3.32, "band_gap_eV": 0.22, "gap_is_direct": false, "least_direct_gap_eV": 0.33, "density_g_per_cm3": 3.03, "volume_Å3_per_atom": 27.75, "magnetic_order": "antiferromagnetic", "kind_of_order_is_decided_in_this_method": false, "net_moment_μB_per_formula_unit": 0.0, "formation_energy_with_spin_orbit_eV_per_atom": -1.562, "band_gap_with_spin_orbit_eV": 0.38, "dimensions_of_bonding": 3, "is_polar": true, "nearest_neighbours_Å": {"Ir–Cl": 2.3, "K–Cl": 3.05}, "neighbours": {"K1": "9 Cl at 3.08 to 3.54 Å [2 more Cl at 4.12 Å]", "K2": "8 Cl at 3.05 to 3.92 Å [1 more Cl at 4.50 Å]", "Ir": "6 Cl at 2.30 to 2.40 Å [IrCl₆ octahedron]", "Cl1 and Cl2": "1 Ir at 2.32 to 2.40 Å and 3 K at 3.10 to 3.17 Å", "Cl3": "5 K (2 at 3.05, 1 at 3.08 and 2 at 3.42 Å)", "Cl4": "1 Ir at 2.30 Å and 3 K (1 at 3.11, 1 at 3.54 and 1 at 3.81 Å)", "Cl5": "1 Ir at 2.33 Å and 4 K (3 at 3.13 to 3.48 and 1 at 3.92 Å)"}, "lowest_mixture_of_other_formulas": [{"formula": "K2IrCl6", "space_group": "Fm-3m", "share_of_atoms": 0.818, "formation_energy_eV_per_atom": -1.483, "structure_is_by_analogy": true}, {"formula": "KCl", "space_group": "Fm-3m", "share_of_atoms": 0.182, "formation_energy_eV_per_atom": -2.288, "structure_is_from": "the Materials Project"}], "energy_above_that_mixture_meV_per_atom": 85}, "structure": {"cell": {"a": 8.532, "b": 9.403, "c": 7.931, "beta": 106.37}, "sites": [["K", "2a", 0, 0, 0], ["K", "4b", 0.0514, 0.2727, 0.5508], ["Ir", "2a", 0.4818, 0, 0.0595], ["Cl", "2a", 0.3434, 0, 0.2842], ["Cl", "2a", 0.6206, 0, 0.846], ["Cl", "2a", 0.874, 0, 0.5961], ["Cl", "4b", 0.1533, 0.324, 0.2089], ["Cl", "4b", 0.3076, 0.1724, 0.8968]], "relaxed_in": "r²SCAN+rVV10", "before_relaxation": {"source": "a calculated one from the Alexandria database", "space_group": "Cm", "cell": {"a": 9.189, "b": 9.861, "c": 7.724, "beta": 104.73}, "sites": [["K", "2a", 0, 0, 0], ["K", "4b", 0.0239, 0.2777, 0.5527], ["Ir", "2a", 0.4846, 0, 0.0449], ["Cl", "2a", 0.3376, 0, 0.259], ["Cl", "2a", 0.6366, 0, 0.8425], ["Cl", "2a", 0.907, 0, 0.5919], ["Cl", "4b", 0.1366, 0.3292, 0.2053], ["Cl", "4b", 0.3307, 0.1675, 0.8733]]}}, "notes_on_the_results": {"notes": ["DFT reaches this structure both by itself and after a learned potential has taken the relaxation's first steps. No distortion of lower symmetry was looked for, except any that an order of spins or orbitals brings, so the crystal may be unstable against one.", "The magnetic order is undecided, since the lowest states are too close to rank with confidence.", "Spin–orbit coupling takes its largest spin moment from 0.50 to 0.06 μB.", "The two runs' gaps are 0.38 eV with the coupling and 0.23 eV without it. The gap with the coupling is given as it stands, so its difference from the ground state's own gap includes the change of PAW data.", "With spin–orbit coupling, Ir's spin density can point many ways within each atom, and r²SCAN has no unique form for that. The run with it takes the locally collinear form, which follows the spin's direction at each point. The gap and Ir's spin can depend strongly on that choice, and on the code. The projected form, which is our DFT code's default and takes only the spin along one axis, tends to give narrower gaps, and the multicollinear form wider ones. None is known to be the most accurate. We haven't tested this form's energies or densities of states against another code."], "on_the_method": {"known_error": "On compounds with a large volume per atom in our tests, it missed measured formation enthalpies by 0.06 eV per atom and volumes by 1.7% on average. Its competing phases and elements may have used any of our builds. Put on one zero, their energies agreed within 0.13 meV per atom in nine of ten, but about one magnetic run in fifty ended in another state."}}, "run_times": {"relaxation_and_ground_state": ["The learned potential PET-MAD, first guess at the structure, which DFT may not use (11 atoms): 13 s on 4 vCPUs (AMD EPYC).", "Our DFT code, r²SCAN+rVV10 single point, 8 runs (11 atoms): from 12 s (45 k-points, light settings) to 32 s (42 k-points, spin-polarised, light settings) on 4 vCPUs (Intel Xeon), summing to 3.4 min.", "Our DFT code, r²SCAN+rVV10 single point, 14 runs (spin-polarised): from 7 s (22 atoms, 24 k-points, light settings) to 31 s (22 atoms, 30 k-points, light settings) on 16 vCPUs, summing to 4.4 min.", "Our DFT code, r²SCAN+rVV10 relaxation, 3 runs (11 atoms, spin-polarised): from 9 s (32 k-points, 2 steps) to 23 s (63 k-points, 7 steps) on 16 vCPUs, summing to 45 s.", "Our DFT code, r²SCAN+rVV10 single point with band energies, 2 runs (22 atoms, 64 k-points, spin-polarised): 21 s (bands at 27 k-points) and 84 s (bands at 94 k-points) on 16 vCPUs.", "Our DFT code, r²SCAN+rVV10 single point with band energies (22 atoms, 24 k-points, bands at 12 k-points, spin-polarised): 42 s on 16 vCPUs (Intel Xeon).", "Our DFT code, r²SCAN+rVV10+SOC single point with band energies (22 atoms, 24 k-points, bands at 12 k-points, with a search for the band edges over many further k-points): 2.9 min on 16 vCPUs (Intel Xeon).", "Together these used 3.0 vCPU-hours."]}}